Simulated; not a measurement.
{"property": "hyperfine couplings of a paramagnetic defect, as ESR and ENDOR would see them", "host": "hafnon, HfSiO₄", "formula": "HfSiO4", "defect": "La on a site of Hf", "symbol": "La_Hf", "charge": 1, "spin_S": "1", "method": "Every coupling is calculated by DFT, and not measured, in the plane-wave PAW program VASP 6.6.1 (a patched build), with the tensors as in Szász, Hornos, Marsman and Gali (Phys. Rev. B 88, 075202). Each is under its method's name: the screened hybrid HSE06; DD-PBE0, an unscreened hybrid with a share of 1/ε∞ = 0.269 of exact exchange (with ε∞ from r²SCAN in our DFT code); the meta-GGA r²SCAN; or the GGA PBEsol. With less exact exchange a trapped carrier tends to spread further. The cell has 180 sites, on r²SCAN's lattice from our DFT code, with the Γ point alone, a cutoff of 400 eV and the PAW files Hf_sv, La_GW, O and Si_GW. The starting structure and the spin came from an earlier search over sites, shapes and spins, in r²SCAN and HSE06 in our DFT code. HSE06 relaxed it at that spin, aiming at forces under 0.05 eV/Å. Each method was then made self-consistent at that one structure and spin, from HSE06's orbitals. The contact term includes VASP's perturbative term for the core's polarisation at O, which VASP finds with a GGA's potential in every method. It leaves out the frozen core's polarisation at Hf, La and Si. No quadrupole coupling is given for La and Hf, as the field gradient there depends too much on the PAW file or on spin–orbit coupling. No zero-field splitting is given, since this method can't give one for spins on heavier atoms or on separate anions. The calculation is scalar-relativistic, with no spin–orbit coupling, and so has no g shift and no orbital term. It has no vibrations either. Nuclear spins, moments and abundances are from EasySpin's table, after Stone (IAEA INDC(NDS)-0658 and 0650).", "lab_check": "For nuclei other than transition-metal guests' own, the method passed its check against 73 measured couplings of 45 centres: HSE06's median error in a coupling's size was 7%, with 65 within 30%. DD-PBE0's was 7%, r²SCAN's 10% and PBEsol's 19%. HSE06's median error in 16 measured quadrupole couplings' sizes was 8%, and 58 of 71 centres had the point group of their source's model. Signs weren't checked, and many of the measured values were read from abstracts or from others' tables. Another 8 measured centres have no finished calculation.", "known_error": "In tests in HSE06 on a few centres, the largest coupling of the atom with the most spin changed by up to 7% in a cell twice as large (5 centres, in SiC, AlN, Si₃N₄ and HfO₂), by up to 3% with a higher cutoff and finer grids (9 centres), and by under 1% when relaxed further (10). In the first two of those tests, weaker couplings changed by up to 11% and 6%. All of those were at the Γ point. For five more centres in smaller cells of InGaZnO₄, In₂O₃ and ZnO, three of them at a mean-value point, the higher cutoff and finer grids changed none by over 4%. In narrower gaps the spin reaches further, and the errors are larger: for Se⁺ in Si, in PBEsol, 512 sites on a mesh changed the nearest Si's coupling by about 20%, and a weaker one by over a factor of two. Each PAW file was tested on a few small radicals or free ions, against all-electron X2C in PySCF in the same functional, with the coupling's operator by our own code. Each isotope below has VASP's error in a for the worst test with s-like spin, and for the worst with pure p or d spin, whose a comes from polarisation alone, where there was such a test. Those errors are percentages of the all-electron HSE06 value, and a positive one lies on the side away from zero. With p or d spin, much of r²SCAN's and PBEsol's difference from HSE06 in a is this error in the core's treatment, so b and the atoms' spins compare the functionals more fairly. The field gradients weren't tested in that way. Quadrupole couplings of B, Zn, Ga, Ge and In may be somewhat off. Searching 61 defects again, with three times the random moves, found a lower state at 7 of their 183 stable charges (4%).", "definitions": "Couplings are for H = S·A·I, with the state's whole spin S, and include the sign of the isotope's magnetic moment. The isotropic part a is the contact term. The axial part b is half of the dipolar principal value of largest size, so an axial tensor has a + 2b along its axis and a − b across it. At g = 2, 28.0 MHz splits a line by 1 mT. Vzz is the electric field gradient's principal value of largest size, and η is |Vxx − Vyy|/|Vzz|. In the methods other than HSE06, b and Vzz are from the principal values whose axes lie nearest to HSE06's. An atom's spin is the net spin, in electrons, of all the space that is nearer to it than to any other atom, so a vacancy's is shared among its neighbours. The parts by angular momentum are those within its PAW sphere, which misses much of a diffuse orbital and can take in some of a neighbour's. Places are in Å from the defect's middle. They and the axes are in the Cartesian frame of the primitive cell below. A small v is a vacancy.", "notes": ["The atom with the most spin lies 4.8 Å from the defect, so the defect's images in the next cells may have helped to set its place."], "structure_in_HSE06": {"in_words": "One La lies on an 8-fold site of Hf, with 8 O at 2.31 to 2.46 Å.", "atoms_as_element_x_y_z_spin": ["La 0.00 0.00 0.00 0.01", "O 2.28 -0.03 0.38 0.00", "O 0.04 -2.28 -0.38 0.00", "O -2.42 -0.01 0.31 0.09", "O 0.02 1.22 2.11 0.00", "O 0.07 2.42 -0.31 0.08", "O -1.22 -0.02 -2.11 0.00", "O 1.33 -0.01 -2.06 0.00", "O 0.02 -1.33 2.07 0.00", "O -4.77 -0.28 0.78 0.57", "O -0.20 4.77 -0.79 0.55", "O -1.13 6.49 -1.91 0.35", "O -6.49 -1.21 1.91 0.31"]}, "spin_on_all_atoms_by_element": {"HSE06": {"Hf": -0.04, "La": 0.01, "O": 2.06, "Si": -0.03}, "DD-PBE0": {"Hf": -0.04, "La": 0.01, "O": 2.06, "Si": -0.03}, "r²SCAN": {"Hf": -0.04, "La": 0.01, "O": 2.06, "Si": -0.03}, "PBEsol": {"Hf": -0.03, "La": 0.01, "O": 2.03, "Si": -0.01}}, "isotopes": {"¹³⁹La": {"I": "7/2", "γ/2π_MHz/T": 6.061, "Q_barn": 0.2, "natural_abundance_percent": 99.91, "tests_on_radicals": {"with pure d spin": "none", "with s-like spin": {"all_electron_a_in_HSE06_MHz": 2920, "VASP's_error_percent": {"HSE06": -8, "r²SCAN": -11, "PBEsol": -17}}, "VASP's_error_in_b_in_HSE06_percent": -2}}, "¹⁷O": {"I": "5/2", "γ/2π_MHz/T": -5.774, "Q_barn": -0.0256, "natural_abundance_percent": 0.038, "tests_on_radicals": {"with s-like spin": {"all_electron_a_in_HSE06_MHz": -275, "VASP's_error_percent": {"HSE06": 3, "r²SCAN": 15, "PBEsol": 6}}, "with pure p spin": {"all_electron_a_in_HSE06_MHz": -58.8, "VASP's_error_percent": {"HSE06": 5, "r²SCAN": 69, "PBEsol": 19}}, "VASP's_error_in_b_in_HSE06_percent": 2}}, "²⁹Si": {"I": "1/2", "γ/2π_MHz/T": -8.465, "natural_abundance_percent": 4.6832, "tests_on_radicals": {"with s-like spin": {"all_electron_a_in_HSE06_MHz": -416, "VASP's_error_percent": {"HSE06": 1, "r²SCAN": -5, "PBEsol": 2}}, "with pure p spin": {"all_electron_a_in_HSE06_MHz": -145, "VASP's_error_percent": {"HSE06": 3, "r²SCAN": -15, "PBEsol": 8}}, "VASP's_error_in_b_in_HSE06_percent": -1}}, "¹⁷⁷Hf": {"I": "7/2", "γ/2π_MHz/T": 1.728, "Q_barn": 3.37, "natural_abundance_percent": 18.6, "tests_on_radicals": {"with pure d spin": "none", "with s-like spin": {"all_electron_a_in_HSE06_MHz": 511, "VASP's_error_percent": {"HSE06": 10, "r²SCAN": 10, "PBEsol": 12}}, "VASP's_error_in_b_in_HSE06_percent": -7}}}, "about_the_shells": "No symmetry was imposed on the runs. The approximate point group has those of the crystal's operations that keep the nearby atoms within 0.07 Å (0.2 Å in a flexible network, if its bonds match), and the main spins and their couplings within 15%, in HSE06 or on a mesh if one was run. Spins and tensors are averaged over it, since the supercell and its k-point often have less symmetry than the defect. Where they split like nuclei by more than that, the group found is too low. A shell is the nuclei of one element that lie about as far from the defect's middle and whose principal values match within about 5% of the largest, by symmetry or by chance. Its values are their mean, and its place, neighbours and axis are those of one of them. Only the defect's own atoms, those with the most spin and the most strongly coupled are given, and none that lies nearly as close to the defect's image in the next cell. The values are for one frozen structure, whose spin can be gathered on fewer atoms than ESR finds. A real centre that hops or tunnels between like distortions shows their average, and one on another of the host's sites may differ.", "approximate_point_group": "C1", "shells": [{"nucleus": "¹³⁹La", "count": 1, "role": "the defect's own", "place_Å": "0.00 0.00 0.00", "from_the_nearest_atom_with_the_most_spin_Å": 4.84, "neighbours": "8 O at 2.31 to 2.46 Å", "spin_on_each_atom": {"HSE06": 0.008, "DD-PBE0": 0.007, "r²SCAN": 0.011, "PBEsol": 0.015}, "spin_in_its_sphere_in_HSE06": {"s": 0.001, "p": 0.006, "f": 0.001}, "isotropic_a_MHz": {"HSE06": 11.8, "DD-PBE0": 12.1, "r²SCAN": 16.8, "PBEsol": 4.75}, "axial_b_MHz": {"HSE06": -4.05, "DD-PBE0": -3.78, "r²SCAN": -6.3, "PBEsol": -7.92}, "principal_values_in_HSE06_MHz": [17.0, 14.7, 3.7], "axis_of_b_in_HSE06": "0.14 0.14 0.98"}, {"nucleus": "¹⁷O", "count": 2, "role": "the one with the most spin in HSE06", "place_Å": "-4.77 -0.28 0.78", "neighbours": "1 Si at 1.65 Å and 1 Hf at 2.09 Å", "spin_on_each_atom": {"HSE06": 0.561, "DD-PBE0": 0.572, "r²SCAN": 0.495, "PBEsol": 0.426}, "spin_in_its_sphere_in_HSE06": {"s": 0.011, "p": 0.48}, "isotropic_a_MHz": {"HSE06": -28.1, "DD-PBE0": -28.8, "r²SCAN": -39.1, "PBEsol": -15.6}, "core's_part_of_a_in_HSE06_MHz": 38.8, "axial_b_MHz": {"HSE06": -45.9, "DD-PBE0": -46.8, "r²SCAN": -40.7, "PBEsol": -34.0}, "principal_values_in_HSE06_MHz": [-120, 18.1, 17.5], "axis_of_b_in_HSE06": "-0.59 -0.40 0.70", "quadrupole_coupling_eQVzz/h_MHz": {"HSE06": -9.3, "DD-PBE0": -9.56, "r²SCAN": -7.77, "PBEsol": -6.19}, "η_in_HSE06": 0.79}, {"nucleus": "¹⁷O", "count": 1, "place_Å": "-1.13 6.49 -1.91", "from_the_nearest_atom_with_the_most_spin_Å": 2.25, "neighbours": "1 Si at 1.66 Å and 2 Hf at 2.19 to 2.29 Å", "spin_on_each_atom": {"HSE06": 0.345, "DD-PBE0": 0.344, "r²SCAN": 0.332, "PBEsol": 0.311}, "spin_in_its_sphere_in_HSE06": {"s": 0.009, "p": 0.299}, "isotropic_a_MHz": {"HSE06": -27.1, "DD-PBE0": -27.6, "r²SCAN": -32.3, "PBEsol": -16.9}, "core's_part_of_a_in_HSE06_MHz": 24.4, "axial_b_MHz": {"HSE06": -28.9, "DD-PBE0": -28.9, "r²SCAN": -27.5, "PBEsol": -24.8}, "principal_values_in_HSE06_MHz": [-84.9, 2.16, 1.45], "axis_of_b_in_HSE06": "-0.30 0.86 -0.41", "quadrupole_coupling_eQVzz/h_MHz": {"HSE06": 4.19, "DD-PBE0": 4.2, "r²SCAN": 3.86, "PBEsol": 3.47}, "η_in_HSE06": 0.91}, {"nucleus": "¹⁷O", "count": 1, "place_Å": "-6.49 -1.21 1.91", "from_the_nearest_atom_with_the_most_spin_Å": 2.26, "neighbours": "1 Si at 1.65 Å and 2 Hf at 2.16 to 2.29 Å", "spin_on_each_atom": {"HSE06": 0.311, "DD-PBE0": 0.309, "r²SCAN": 0.304, "PBEsol": 0.287}, "spin_in_its_sphere_in_HSE06": {"s": 0.009, "p": 0.27}, "isotropic_a_MHz": {"HSE06": -26.1, "DD-PBE0": -26.6, "r²SCAN": -30.6, "PBEsol": -16.4}, "core's_part_of_a_in_HSE06_MHz": 22.1, "axial_b_MHz": {"HSE06": -26.2, "DD-PBE0": -26.0, "r²SCAN": -25.3, "PBEsol": -22.9}, "principal_values_in_HSE06_MHz": [-78.5, 0.41, -0.22], "axis_of_b_in_HSE06": "0.86 0.30 -0.42", "quadrupole_coupling_eQVzz/h_MHz": {"HSE06": 3.84, "DD-PBE0": 3.83, "r²SCAN": 3.57, "PBEsol": 3.23}, "η_in_HSE06": 0.78}, {"nucleus": "¹⁷O", "count": 1, "place_Å": "-2.42 -0.01 0.31", "from_the_nearest_atom_with_the_most_spin_Å": 2.41, "neighbours": "1 Si at 1.60 Å, 1 Hf at 2.12 Å and 1 La at 2.44 Å", "spin_on_each_atom": {"HSE06": 0.09, "DD-PBE0": 0.087, "r²SCAN": 0.106, "PBEsol": 0.109}, "spin_in_its_sphere_in_HSE06": {"s": 0.001, "p": 0.082}, "isotropic_a_MHz": {"HSE06": -2.76, "DD-PBE0": -2.81, "r²SCAN": -5.41, "PBEsol": -1.48}, "core's_part_of_a_in_HSE06_MHz": 6.87, "axial_b_MHz": {"HSE06": -8.18, "DD-PBE0": -7.99, "r²SCAN": -9.39, "PBEsol": -9.07}, "principal_values_in_HSE06_MHz": [-19.1, 5.51, 5.34], "axis_of_b_in_HSE06": "0.99 -0.06 0.12", "quadrupole_coupling_eQVzz/h_MHz": {"HSE06": 3.61, "DD-PBE0": 3.58, "r²SCAN": 3.54, "PBEsol": 3.49}, "η_in_HSE06": 0.54}, {"nucleus": "¹⁷O", "count": 1, "place_Å": "0.07 2.42 -0.31", "from_the_nearest_atom_with_the_most_spin_Å": 2.42, "neighbours": "1 Si at 1.60 Å, 1 Hf at 2.12 Å and 1 La at 2.44 Å", "spin_on_each_atom": {"HSE06": 0.083, "DD-PBE0": 0.08, "r²SCAN": 0.1, "PBEsol": 0.104}, "spin_in_its_sphere_in_HSE06": {"s": 0.001, "p": 0.076}, "isotropic_a_MHz": {"HSE06": -2.52, "DD-PBE0": -2.57, "r²SCAN": -5.04, "PBEsol": -1.37}, "core's_part_of_a_in_HSE06_MHz": 6.34, "axial_b_MHz": {"HSE06": -7.56, "DD-PBE0": -7.37, "r²SCAN": -8.82, "PBEsol": -8.63}, "principal_values_in_HSE06_MHz": [-17.6, 5.1, 4.99], "axis_of_b_in_HSE06": "0.05 0.99 0.11", "quadrupole_coupling_eQVzz/h_MHz": {"HSE06": 3.55, "DD-PBE0": 3.52, "r²SCAN": 3.48, "PBEsol": 3.46}, "η_in_HSE06": 0.59}, {"nucleus": "²⁹Si", "count": 2, "place_Å": "-3.35 -0.09 1.60", "from_the_nearest_atom_with_the_most_spin_Å": 1.65, "neighbours": "4 O at 1.60 to 1.65 Å", "spin_on_each_atom": {"HSE06": -0.008, "DD-PBE0": -0.008, "r²SCAN": -0.009, "PBEsol": -0.005}, "spin_in_its_sphere_in_HSE06": {"s": -0.003, "p": -0.007}, "isotropic_a_MHz": {"HSE06": 12.5, "DD-PBE0": 12.7, "r²SCAN": 12.0, "PBEsol": 9.54}, "axial_b_MHz": {"HSE06": -0.46, "DD-PBE0": -0.46, "r²SCAN": -0.34, "PBEsol": -0.34}, "principal_values_in_HSE06_MHz": [13.2, 12.8, 11.6], "axis_of_b_in_HSE06": "0.91 0.13 0.39"}, {"nucleus": "¹⁷⁷Hf", "count": 2, "place_Å": "0.07 6.67 0.02", "from_the_nearest_atom_with_the_most_spin_Å": 2.08, "neighbours": "8 O at 2.04 to 2.29 Å", "spin_on_each_atom": {"HSE06": -0.013, "DD-PBE0": -0.013, "r²SCAN": -0.011, "PBEsol": -0.008}, "spin_in_its_sphere_in_HSE06": {"p": -0.001, "d": -0.013}, "isotropic_a_MHz": {"HSE06": -8.93, "DD-PBE0": -9.15, "r²SCAN": -7.95, "PBEsol": -6.16}, "axial_b_MHz": {"HSE06": -0.3, "DD-PBE0": -0.31, "r²SCAN": -0.27, "PBEsol": -0.21}, "principal_values_in_HSE06_MHz": [-9.53, -8.87, -8.4], "axis_of_b_in_HSE06": "0.38 0.53 0.75"}], "agreement_between_methods": {"about": "Each is against HSE06. The overlap is 1 − Σ|s − s′|/Σ(|s| + |s′|) over all atoms, and is 1 where their spins are the same. The counts and the mean are over the shells above that have a principal value of 5 MHz or more in HSE06, and the mean is of the changes' sizes, in the principal value whose axis lies nearest to that of HSE06's largest. DD-PBE0 has nearly HSE06's share of exact exchange in this host, so their agreement is little test.", "DD-PBE0": {"overlap_of_the_atoms'_spins": 0.99, "shells_with_the_same_sign_of_a": "8 of 8", "same_strongest_shell": true, "mean_change_in_the_largest_principal_value_percent": 1}, "r²SCAN": {"overlap_of_the_atoms'_spins": 0.93, "shells_with_the_same_sign_of_a": "8 of 8", "same_strongest_shell": true, "mean_change_in_the_largest_principal_value_percent": 16}, "PBEsol": {"overlap_of_the_atoms'_spins": 0.84, "shells_with_the_same_sign_of_a": "8 of 8", "same_strongest_shell": true, "mean_change_in_the_largest_principal_value_percent": 18}}, "host_crystal": {"space_group": "I4_1/amd", "primitive_cell_Å": ["3.2906 3.2906 2.9854", "-3.2906 -3.2906 2.9854", "3.2906 -3.2906 -2.9854"], "supercell_matrix": [[3, 1, 1], [-1, 0, 2], [-2, -3, -2]], "nearest_image_Å": 13.7}, "run_times": ["a rough start in PBEsol or PBEsol+U, an HSE06 relaxation, and the couplings in HSE06 and then in the three other methods, in VASP (180 atoms): 53,620 s on 16 vCPUs (AMD EPYC)."]}